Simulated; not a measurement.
{"formula": "Sc6RuAs2", "space_group": "P-62m", "property": "electric field gradients and quadrupole couplings", "method": {"name": "r²SCAN", "program": "dft", "known_error": "In our tests on 74 crystals, none a known magnet or with a U, 83 quadrupole couplings lay typically 10% from the measured ones, but small ones can be far off, and in four salts with nearly degenerate d orbitals Fe's Mössbauer splittings were mostly 1.6 to 3 times too large."}, "notes": ["The gradients are for atoms at rest. Vzz is the tensor's principal value of largest size. A coupling is the size of eQVzz/h, for the isotope's tabulated quadrupole moment Q (Stone, IAEA, INDC(NDS)-0833, 2021). A site's number counts its element's sites in the structure's order."], "caution": "Some of these results are doubtful; see the notes after them.", "values": {"sites": {"Sc1": {"Vzz_1e21_V_per_m2": -3.05, "asymmetry": 0.15, "isotope": "45Sc", "quadrupole_coupling_size_MHz": 16.2, "highest_NQR_line_MHz": 3.46}, "Sc2": {"Vzz_1e21_V_per_m2": 2.3, "asymmetry": 0.52, "isotope": "45Sc", "quadrupole_coupling_size_MHz": 12.3, "highest_NQR_line_MHz": 2.55}, "Ru": {"Vzz_1e21_V_per_m2": 7.5, "asymmetry": 0.23, "isotope": "101Ru", "quadrupole_coupling_size_MHz": 83.5, "highest_NQR_line_MHz": 24.8}, "As": {"Vzz_1e21_V_per_m2": -0.28, "asymmetry": 0.63, "Vzz_axis": "at right angles to c (towards a neighbouring Sc)", "isotope": "75As", "quadrupole_coupling_size_MHz": 2.13, "highest_NQR_line_MHz": 1.13}}}, "structure": {"cell": {"a": 7.337, "c": 3.889}, "sites": [["Sc", "3f", 0.406, 0, 0], ["Sc", "3g", 0.7546, 0, 0.5], ["Ru", "1a", 0, 0, 0], ["As", "2d", "1/3", "2/3", 0.5]], "relaxed_in": "r²SCAN", "starting_structure": "a calculated one from the Open Quantum Materials Database"}, "ground_state": {"method": "r²SCAN", "program": "dft", "energy_above_hull_meV_per_atom": 18, "magnetic_order": "ferromagnetic", "kind_of_order_is_decided_in_this_method": false}, "notes_on_the_results": {"notes": ["By Löwdin's projections, As's p orbital along the axis of Vzz holds 1.40 electrons, and the two across it 1.40 each on average. These counts move charge from anions to cations, so they compare only between sites with like neighbours, and to about 0.03 electron. In our tests an imbalance of under 0.2 electron followed the gradient poorly.", "At Sc1, Sc2 and Ru, a coarser mesh of k-points may change the gradient by up to a quarter, or by 0.04 × 10²¹ V/m² where it is small.", "The gradients are those of the magnetic state, whose order, uneven filling of the orbitals or slight distortion can give a site a gradient or an asymmetry that the structure's symmetry forbids. Where it makes a site's atoms differ, the largest is given. Vzz runs from −3.05 to −2.18 at Sc1 and from +1.93 to +2.30 at Sc2. An NQR line leaves out the hyperfine field of that order, which would split it.", "The remaining notes are on the crystal's structure and ground state.", "The magnetic order is undecided, since the lowest states are too close to rank with confidence. DFT often gives a metal weak moments that the real one lacks, so this one's may not be real.", "In its magnetic order, a distortion shifts atoms by up to 0.08 Å, which is averaged out in the structure that is given."]}, "run_times": {"this_property": ["r²SCAN single point with electric field gradients, 2 runs (9 atoms, spin-polarised): 91 s (1,092 k-points) and 2.9 min (2,541 k-points) on 16 vCPUs (AMD EPYC).", "r²SCAN single point (9 atoms, 624 k-points, spin-polarised): 86 s on 16 vCPUs (AMD EPYC).", "Together these used 94 vCPU-minutes."]}}